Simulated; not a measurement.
{"formula": "Sn", "space_group": "Fd-3m", "property": "the elastic constants, and the bulk, shear and Young's moduli", "method": {"name": "small strains, starting from the crystal as relaxed in OFR2", "program": "VASP 6.6.1", "run_in": "OFR2", "as_run": ["VASP strained the relaxed crystal, in OFR2."], "in_general": "The cell is strained slightly along each independent direction, its atoms are relaxed, and the elastic constants are read from the stresses, in the ground state's own method and magnetic order. The moduli are Hill's means for a dense polycrystal at 0 K. They say how a perfect crystal gives at first, and nothing of when it yields or breaks. Our DFT code, VASP or ABINIT gives the forces and stresses, and our own scripts fit the constants to them. Outside our DFT code they also relax the atoms, and they correct VASP's stress for its cutoff."}, "notes": ["VASP strained the relaxed crystal, in OFR2."], "values": {"bulk_modulus_in_GPa": 30, "shear_modulus_in_GPa": 24, "Young's_modulus_in_GPa": 58}, "structure": {"origin_choice": 2, "cell": {"a": 6.521}, "sites": [["Sn", "8a", 0.125, 0.125, 0.125]], "relaxed_in": "OFR2", "starting_structure": "a measured one from the Crystallography Open Database"}, "notes_on_the_results": {"notes": ["Elastic constants in GPa (atoms relaxed under strains of about 2%): C₁₁ = 52.7, C₁₂ = 19.3, C₄₄ = 31.4.", "A polycrystal, by Hill's mean: bulk modulus 30.4 GPa, shear modulus 24.4 GPa, Young's modulus 57.7 GPa, Poisson's ratio 0.18."]}, "run_times": {"this_calculation": ["The learned potential PET-OMat, finite-difference Hessian to precondition DFT's relaxation, 2 runs (2 atoms): 12 to 13 s each on 4 vCPUs (AMD EPYC).", "VASP, OFR2 relaxation in a fixed cell for the elastic constants, 2 runs (2 atoms, 18×18×18 k-mesh): 16 min (2 steps) and 21 min (3 steps) on 32 vCPUs (AMD EPYC).", "Together these used 20 vCPU-hours."]}}